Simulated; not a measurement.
{"formula": "La2NiSn3", "space_group": "Pmm2", "property": "electric field gradients and quadrupole couplings", "method": {"name": "r²SCAN", "program": "our DFT code", "known_error": "In our tests on 74 crystals, 83 quadrupole couplings of various elements lay typically 10% from the measured ones, and within 25% four times in five, though small ones can be far off."}, "notes": ["The gradients are for atoms at rest. Vzz is the tensor's principal value of largest size. A coupling is the size of eQVzz/h, for the isotope's tabulated quadrupole moment Q (Stone, IAEA, INDC(NDS)-0833, 2021). A site's number counts its element's sites in the structure's order.", "Spin–orbit coupling is left out, which can move the gradients at and beside Sn. In our tests it moved some heavy elements' by next to nothing, and Bi's in Bi₂Se₃ by over half.", "The gradient at Ni is less sure than the known error says. In our repeats of gradients over 0.3 × 10²¹ V/m² that passed our other checks, our DFT code's and VASP's sizes differed by over a quarter at 17 of 48 sites of Ni and 12 of 44 of Ir, against 4% of all others."], "caution": "Some of these results are doubtful; see the notes after them.", "structure": {"cell": {"a": 4.483, "b": 4.618, "c": 7.866}, "sites": [["La", "1a", 0, 0, 0], ["La", "1b", 0, 0.5, 0.483], ["Ni", "1c", 0.5, 0, 0.2919], ["Sn", "1c", 0.5, 0, 0.6079], ["Sn", "1d", 0.5, 0.5, 0.1784], ["Sn", "1d", 0.5, 0.5, 0.8184]], "relaxed_in": "r²SCAN", "starting_structure": "a calculated one from the Alexandria database"}, "values": {"sites": {"La1": {"Vzz_1e21_V_per_m2": -0.52, "asymmetry": 0.53, "Vzz_axis": "along a", "isotope": "139La", "quadrupole_coupling_size_MHz": 2.61, "highest_NQR_line_MHz": 0.542}, "La2": {"Vzz_1e21_V_per_m2": 0.69, "asymmetry": 0.22, "Vzz_axis": "along c", "isotope": "139La", "quadrupole_coupling_size_MHz": 3.41, "highest_NQR_line_MHz": 0.728}, "Ni": {"Vzz_1e21_V_per_m2": -2.84, "asymmetry": 0.18, "isotope": "61Ni", "quadrupole_coupling_size_MHz": 11.1, "highest_NQR_line_MHz": 5.6}, "Sn1": {"Vzz_1e21_V_per_m2": -13.0, "asymmetry": 0.9}, "Sn2": {"Vzz_1e21_V_per_m2": 21.0, "asymmetry": 0.61}, "Sn3": {"Vzz_1e21_V_per_m2": -13.0, "asymmetry": 0.57}}}, "ground_state": {"method": "r²SCAN", "program": "our DFT code", "energy_above_hull_meV_per_atom": 82, "magnetic_order": "none"}, "notes_on_the_results": {"notes": ["At Ni, Sn1, Sn2 and Sn3, a coarser mesh of k-points may change the gradient by up to a quarter, or by 0.04 × 10²¹ V/m² where it is small.", "Where the asymmetry is near 1, Vzz's sign and axis say little."]}, "run_times": {"this_property": ["Our DFT code, r²SCAN single point with electric field gradients (6 atoms, 2,366 k-points): 50 s on 16 vCPUs (Intel Xeon).", "Our DFT code, r²SCAN single point with electric field gradients (6 atoms, 1,176 k-points): 2.0 min on 4 vCPUs (Intel Xeon).", "Together these used 21 vCPU-minutes."]}}